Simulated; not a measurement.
{"formula": "C12H10Cl2Cu2N2", "space_group": "P2_1/c", "property": "orbital make-up of the electronic states", "method": {"name": "r²SCAN+rVV10, with Löwdin's projections of the states", "program": "our DFT code", "known_error": "In our tests on 61 crystals, our DFT code and VASP agreed within 0.05 eV on a centre and 1 point on a share nine times in ten, but another choice of orbitals often changes a share by 10 to 60% of itself, and typically moves a centre by 0.1 eV, or by 0.3 for an early metal's d and 0.7 for a metal's p."}, "notes": ["Our DFT code projects the states on free atoms' orbitals, made orthogonal by Löwdin's method, and our own script averages over energy, so counts and shares are approximate.", "A shell's centre is the mean energy of the middle 80% of its filled states, over all its element's atoms, and its marks are the means around their 10% and 90% points. Its count includes its share of the bonds, so a formally empty shell has one too.", "What a shell has below the lowest energy that is counted, as in the 2s bands of N, O and F, is left out, so its count can be short.", "Energies are from the valence-band top, and states are counted down to −12 eV. A shell may have gaps between its marks, so its centre is a mean and needn't be a level. Weight in a distant band can pull a mark far out, and the centre too.", "The shares of the highest filled and the lowest empty state are means over any states that are degenerate with them. Those within 0.3 eV can differ, since a flatter band nearby can outweigh that state.", "The rest of the states lies in shells that aren't named, such as most elements' outer s, or in no orbital, as between the atoms. Most metals' empty p shells aren't projected on, so their neighbours' counts and shares take in part of that weight.", "The remaining notes are on the crystal's structure and ground state.", "r²SCAN binds monovalent Cu in halides too weakly against divalent Cu and the metal, by 0.3 to 0.5 eV for each Cu atom in our tests against measurement. So it makes the real CuCl, CuBr and CuI unstable, and halides with less Cu too stable.", "r²SCAN+rVV10 puts Cu's and Ag's filled d levels too high, so such a compound's gap is typically 0.6 to 1.1 eV too narrow, and can close."], "structure": {"cell": {"a": 3.643, "b": 14.876, "c": 10.673, "beta": 93.97}, "sites": [["N", "4e", 0.1864, 0.1884, 0.4773], ["H", "4e", 0.0985, 0.7076, 0.1943], ["H", "4e", 0.1564, 0.6281, 0.6738], ["H", "4e", 0.2311, 0.0075, 0.1259], ["H", "4e", 0.42, 0.1508, 0.1902], ["H", "4e", 0.4623, 0.1839, 0.6523], ["Cu", "4e", 0.2415, 0.0601, 0.4479], ["C", "4e", 0.0152, 0.2418, 0.3892], ["C", "4e", 0.0182, 0.6665, 0.5983], ["C", "4e", 0.0935, 0.0296, 0.0378], ["C", "4e", 0.125, 0.1246, 0.0124], ["C", "4e", 0.3031, 0.1803, 0.1034], ["C", "4e", 0.3279, 0.2284, 0.583], ["Cl", "4e", 0.2951, 0.5013, 0.1628]], "relaxed_in": "r²SCAN+rVV10", "starting_structure": "a measured one from the Crystallography Open Database"}, "values": {"filled_shells": {"N 2p": {"electrons_per_atom": 3.2, "centre_eV": -5.85, "lower_mark_eV": -9.0, "upper_mark_eV": -2.8}, "H 1s": {"electrons_per_atom": 0.6, "centre_eV": -7.15, "lower_mark_eV": -10.0, "upper_mark_eV": -4.7}, "Cu 3d": {"electrons_per_atom": 9.8, "centre_eV": -0.98, "lower_mark_eV": -3.1, "upper_mark_eV": -0.2}, "C 2p": {"electrons_per_atom": 2.6, "centre_eV": -6.16, "lower_mark_eV": -9.6, "upper_mark_eV": -2.8}, "Cl 3p": {"electrons_per_atom": 5.6, "centre_eV": -4.25, "lower_mark_eV": -5.5, "upper_mark_eV": -1.5}}, "shares_within_0.3_eV_of_the_valence_band_top_percent": {"Cu 3d": 75, "Cl 3p": 16, "N 2p": 4, "C 2p": 1, "the rest": 4}, "shares_within_0.3_eV_of_the_conduction_band_bottom_percent": {"C 2p": 70, "N 2p": 20, "Cu 3d": 6, "Cl 3p": 1, "the rest": 3}, "shares_of_the_highest_filled_state_percent": {"Cu 3d": 68, "Cl 3p": 25, "C 2p": 2, "N 2p": 2, "the rest": 2}, "shares_of_the_lowest_empty_state_percent": {"C 2p": 62, "N 2p": 23, "Cu 3d": 10, "Cl 3p": 3, "the rest": 3}}, "ground_state": {"method": "r²SCAN+rVV10", "program": "our DFT code", "energy_above_hull_meV_per_atom": 240, "magnetic_order": "none"}, "notes_on_the_results": {"notes": ["The remaining notes are on the crystal's structure and ground state.", "Its volume ends 6% smaller than in the measured structure from which it began. The calculation leaves out thermal and zero-point expansion."]}, "run_times": {"this_property": ["Our DFT code, r²SCAN+rVV10 single point with density of states (56 atoms, 72 k-points, 360-point k-mesh for the density of states): 2.2 min on 16 vCPUs (AMD EPYC)."]}}